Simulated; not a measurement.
{"formula": "Fr2LaInCl6", "space_group": "Fm-3m", "property": "electric field gradients and quadrupole couplings", "method": {"name": "r²SCAN+rVV10", "program": "dft", "known_error": "In our tests on 74 crystals, 83 quadrupole couplings of various elements lay typically 10% from the measured ones, and within 25% four times in five, though small ones can be far off."}, "notes": ["The gradients are for atoms at rest. Vzz is the tensor's principal value of largest size. A coupling is the size of eQVzz/h, for the isotope's tabulated quadrupole moment Q (Stone, IAEA, INDC(NDS)-0833, 2021).", "Spin–orbit coupling is left out, which can move the gradients at and beside In. In our tests it moved some heavy elements' by next to nothing, and Bi's in Bi₂Se₃ by over half.", "The remaining notes are on the crystal's structure and ground state.", "Nearly all the compounds of Fr from which the hull is built are copies of like elements' compounds, so a missing competing phase is likelier than usual.", "The gap of a halide in r²SCAN+rVV10 is typically 25 to 35% too narrow, by our tests."], "values": {"sites": {"Fr": {"Vzz_1e21_V_per_m2": 0.0}, "La": {"Vzz_1e21_V_per_m2": 0.0}, "In": {"Vzz_1e21_V_per_m2": 0.0}, "Cl": {"Vzz_1e21_V_per_m2": 1.96, "asymmetry": 0.0, "Vzz_axis": "along ⟨100⟩ (along its bonds to In and La)", "isotope": "35Cl", "quadrupole_coupling_size_MHz": 3.88, "highest_NQR_line_MHz": 1.94}}}, "structure": {"cell": {"a": 11.496}, "sites": [["Fr", "8c", 0.25, 0.25, 0.25], ["La", "4a", 0, 0, 0], ["In", "4b", 0.5, 0.5, 0.5], ["Cl", "24e", 0.24, 0, 0]], "relaxed_in": "r²SCAN+rVV10", "starting_structure": "a guess, made by putting other elements into a known structure and scaling its cell"}, "ground_state": {"method": "r²SCAN+rVV10", "program": "dft", "energy_above_hull_meV_per_atom": 78, "magnetic_order": "none"}, "notes_on_the_results": {"notes": ["Among the atoms of Cl, Vzz lies along 3 different directions.", "By Löwdin's projections, Cl's p orbital along the axis of Vzz holds 1.76 electrons, and the two across it 1.89 each on average. These counts move charge from anions to cations, so they compare only between sites with like neighbours, and to about 0.03 electron. In our tests an imbalance of under 0.2 electron followed the gradient poorly."]}, "run_times": {"this_property": ["r²SCAN+rVV10 single point with electric field gradients (10 atoms, 5×5×5 k-mesh): 35 s on 4 vCPUs (Intel Xeon).", "r²SCAN+rVV10 single point (10 atoms, 5×5×5 k-mesh): 35 s on 4 vCPUs (Intel Xeon).", "Together these used 4.7 vCPU-minutes."]}}